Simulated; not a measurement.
{"formula": "InGaP2", "space_group": "P-4m2", "property": "dielectric response", "method": {"name": "r²SCAN perturbation theory, at 0 K", "program": "dft", "known_error": "In our tests against measurements, in r²SCAN, electronic permittivities of main-group and closed-shell compounds were typically 4% too high (65 crystals), and static ones under 20 were 4% off (85, mostly measured at room temperature)."}, "notes": ["In our tests on crystals that have gaps under 1.5 eV and no Pb or Bi, the electronic permittivity was up to 40% off.", "The indices and the reflectance, at normal incidence, hold well below the gap and above the vibrations, and the polarisability is by Clausius and Mossotti's relation. A single permittivity is a mean over directions, and the single index and the reflectance follow from the mean electronic permittivity. The principal indices are listed lowest first, and the birefringence is their spread.", "Tensors have x along a and y in the plane of a and b, and a Born tensor is that of the atom at its site's listed position, with a row for each direction of the field.", "The listed frequencies are harmonic, at Γ and transverse, with each degenerate set given once. Stability away from Γ wasn't calculated.", "The static permittivity is for a cell that keeps its shape, so it leaves out any part from a piezoelectric strain.", "The remaining notes are on the crystal's structure and ground state.", "The gap in r²SCAN is typically 20 to 30% too narrow, by our tests."], "caution": "Some of these results are doubtful; see the notes after them.", "structure": {"cell": {"a": 4.002, "c": 5.718}, "sites": [["In", "1a", 0, 0, 0], ["Ga", "1c", 0.5, 0.5, 0.5], ["P", "2g", 0, 0.5, 0.2714]], "relaxed_in": "r²SCAN", "starting_structure": "an ordered model of a disordered alloy, made by putting other elements into a structure from the Materials Project or the Crystallography Open Database and relaxing it with the learned potential PET-OMat"}, "values": {"static_permittivity": 12.3, "electronic_permittivity": 9.66, "ionic_permittivity": 2.62, "refractive_index": 3.11, "principal_refractive_indices": [3.104, 3.104, 3.118], "birefringence": 0.014, "reflectance_below_the_gap": 0.263, "electronic_polarisability_Å3_per_formula_unit": 16.2, "static_permittivity_tensor": [[12.3, 0, 0], [0, 12.3, 0], [0, 0, 12.2]], "electronic_permittivity_tensor": [[9.63, 0, 0], [0, 9.63, 0], [0, 0, 9.72]], "born_charges_e": [{"site": "In", "mean": 2.46, "tensor": [[2.36, 0, 0], [0, 2.36, 0], [0, 0, 2.65]]}, {"site": "Ga", "mean": 2.33, "tensor": [[2.46, 0, 0], [0, 2.46, 0], [0, 0, 2.07]]}, {"site": "P", "mean": -2.39, "tensor": [[-2.58, 0, 0], [0, -2.24, 0], [0, 0, -2.36]]}], "infrared_active_frequencies_cm-1": [86, 213, 320, 330, 332], "permittivity_that_each_adds": [0.04, 0.03, 1.49, 0.78, 0.28], "other_optical_frequencies_cm-1": [345], "highest_polar_longitudinal_frequency_cm-1": 368}, "measured": ["Measured on InGaP2 (alloy, F-43m): highest zone-centre phonon 372 cm⁻¹ (infrared transmission).", "Measured on Ga0.5In0.5P (R3m): zone-centre LO phonon 360 cm⁻¹ (film, InP-like LO mode, spontaneously ordered alloy, approximate, Raman scattering).", "Measured on Ga0.5In0.5P (R3m): zone-centre LO phonon 380 cm⁻¹ (film, GaP-like LO mode, spontaneously ordered alloy, approximate, Raman scattering)."], "ground_state": {"method": "r²SCAN", "program": "dft", "energy_above_hull_meV_per_atom": 29, "magnetic_order": "none"}, "notes_on_the_results": {"notes": ["The k-mesh may be coarse for the vibrations. It wasn't refined further, since a small error in their forces would change the static permittivity by under 4%.", "The least direct gap is only 1.36 eV in r²SCAN, whose gaps are usually too narrow, so the electronic permittivity and the figures that follow from it may be too large. In our tests r²SCAN's ε∞ was 7% above measurement in GaAs, but 29% in Cu₂O, whose band edge has d states.", "Of the 2.62 that the ions add to the mean permittivity, 1.49 comes from the vibration at 320 cm⁻¹ (kinetic energy 78% P and 14% In), 0.78 from that at 330 cm⁻¹ (72% P and 21% Ga) and 0.28 from that at 332 cm⁻¹ (80% P and 18% Ga). The polar vibrations' mean frequency, weighted by what each adds and taken over inverse squares, is 324 cm⁻¹. That leaves out those under 320 cm⁻¹, which together add only 0.07.", "The lowest optical vibration's kinetic energy is 45% Ga, 38% In and 17% P, and the highest one's 100% P.", "The remaining notes are on the crystal's structure and ground state.", "Another structure of this formula, one from Alexandria in space group I-42d, lies 17 meV per atom below the crystal."]}, "run_times": {"this_property": ["r²SCAN DFPT Γ-point phonons, permittivity and Born charges with their ground state (4 atoms, 256 k-points, 864-point k-mesh for the density and further k-points of its own for the field's response): 58 s on 4 vCPUs (Intel Xeon 6975P-C)."]}}